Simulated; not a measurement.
{"formula": "YCo4Si2", "space_group": "P4_2/mnm", "property": "electric field gradients and quadrupole couplings", "method": {"name": "r²SCAN", "program": "dft", "known_error": "In our tests on 74 crystals, none a known magnet or with a U, 83 quadrupole couplings lay typically 10% from the measured ones, but small ones can be far off, and in four salts with nearly degenerate d orbitals Fe's Mössbauer splittings were mostly 1.6 to 3 times too large."}, "notes": ["The gradients are for atoms at rest. Vzz is the tensor's principal value of largest size. A coupling is the size of eQVzz/h, for the isotope's tabulated quadrupole moment Q (Stone, IAEA, INDC(NDS)-0833, 2021).", "The gradients are those of the magnetic state, whose order, uneven filling of the orbitals or slight distortion can give a site a gradient or an asymmetry that the structure's symmetry forbids. Where it makes a site's atoms differ, the largest is given. An NQR line leaves out the hyperfine field of that order, which would split it.", "The remaining notes are on the crystal's structure and ground state.", "r²SCAN puts the magnetic metals Cr, Fe and Co too low in energy beside many of their compounds, so one that has been made can seem unstable, most of all where that element is among its competing phases.", "r²SCAN can give a metal moments that are too large, or that the real one lacks, and can choose the wrong order."], "caution": "Some of these results are doubtful; see the notes after them.", "structure": {"cell": {"a": 7.037, "c": 3.773}, "sites": [["Y", "2a", 0, 0, 0], ["Co", "8i", 0.1502, 0.5885, 0], ["Si", "4f", 0.2824, 0.2824, 0]], "relaxed_in": "r²SCAN", "starting_structure": "a calculated one from the Alexandria database"}, "values": {"sites": {"Y": {"Vzz_1e21_V_per_m2": 2.36, "asymmetry": 0.23}, "Co": {"Vzz_1e21_V_per_m2": 2.08, "asymmetry": 0.27, "Vzz_axis": "at right angles to c (towards a neighbouring Co)", "isotope": "59Co", "quadrupole_coupling_size_MHz": 21.1, "highest_NQR_line_MHz": 4.48}, "Si": {"Vzz_1e21_V_per_m2": -0.96, "asymmetry": 0.32}}}, "ground_state": {"method": "r²SCAN", "program": "dft", "energy_above_hull_meV_per_atom": 122, "magnetic_order": "ferromagnetic", "kind_of_order_is_decided_in_this_method": false}, "notes_on_the_results": {"notes": ["By Löwdin's projections, Co's d orbitals hold 7.82 electrons, and dxy + dx²−y² − (dxz + dyz)/2 − dz² is +0.13, with z along the axis of Vzz. These counts move charge from anions to cations, so they compare only between sites with like neighbours, and to about 0.03 electron. A positive imbalance makes Vzz more positive, but uneven p orbitals, which aren't counted, often outweigh it.", "At Y and Si, a coarser mesh of k-points may change the gradient by up to a quarter, or by 0.04 × 10²¹ V/m² where it is small.", "The remaining notes are on the crystal's structure and ground state.", "The magnetic order is undecided, since the lowest states are too close to rank with confidence."]}, "run_times": {"this_property": ["r²SCAN single point with electric field gradients, 2 runs (14 atoms, spin-polarised): 33 s (450 k-points) and 74 s (980 k-points) on 16 vCPUs (AMD EPYC).", "r²SCAN single point (14 atoms, 512 k-points, spin-polarised): 47 s on 16 vCPUs (AMD EPYC).", "Together these used 41 vCPU-minutes."]}}